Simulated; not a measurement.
{"formula": "Ce2NdY3N6", "space_group": "C2/m", "property": "band gap", "method": {"name": "HSE06, without phonons or spin–orbit coupling", "program": "our DFT code", "known_error": "In our tests HSE06 left no gap in two magnets that are measured to have one of about 1 eV or more."}, "notes": ["The calculation keeps the crystal's symmetry, so it could miss a gap that needs orbitals or charges to order, or atoms to pair.", "The remaining notes are on the crystal's structure and ground state.", "Nd is calculated as trivalent, with its 4f electrons held in the core, so their moment and levels are left out. Its PAW file is pslibrary's, regenerated with an added f projector that was set by agreement with VASP.", "r²SCAN leaves the 4f electron of trivalent Ce at the Fermi level, which can make an insulator a metal. A partly filled 4f shell has several states in r²SCAN, and a calculation can end in one that is up to 0.1 eV per atom above the lowest.", "r²SCAN can give a metal moments that are too large, or that the real one lacks, and can choose the wrong order."], "caution": "The crystal's structure or ground state is in some doubt; see the notes after the results.", "structure": {"cell": {"a": 6.117, "b": 10.596, "c": 6.131, "beta": 109.43}, "sites": [["Ce", "4g", 0, 0.3333, 0], ["Nd", "2a", 0, 0, 0], ["Y", "2d", 0, 0.5, 0.5], ["Y", "4h", 0, 0.167, 0.5], ["N", "4i", 0.2539, 0, 0.7418], ["N", "8j", 0.2447, 0.3298, 0.7445]], "relaxed_in": "r²SCAN", "starting_structure": "a calculated one from the Alexandria database"}, "values": {"band_gap_eV": 0.0, "sizes_of_the_largest_moments_within_atomic_spheres_μB": {"Ce": 0.8}}, "ground_state": {"method": "r²SCAN", "program": "our DFT code", "energy_above_hull_meV_per_atom": 16, "band_gap_eV": 0.0, "magnetic_order_without_the_4f_moments_of_Nd": "antiferromagnetic", "kind_of_order_is_decided_in_this_method": false}, "notes_on_the_results": {"notes": ["The remaining notes are on the crystal's structure and ground state.", "The magnetic order is undecided, since the lowest states are too close to rank with confidence."]}, "run_times": {"this_property": ["Our DFT code, HSE06 single point with band energies (24 atoms, 45 k-points, bands at 10 k-points, spin-polarised): 2.2 h on 16 vCPUs (Intel Xeon).", "Our DFT code, HSE06 single point with band energies (24 atoms, 45 k-points, bands at 10 k-points, spin-polarised): 12 min on 32 vCPUs (AMD EPYC).", "Our DFT code, PBEsol+U single point, 2 runs (24 atoms, 9 k-points, spin-polarised): 9 to 18 s each on 4 vCPUs (AMD EPYC).", "Our DFT code, PBEsol+U search for the lowest filling of the orbitals (24 atoms, 9 k-points, spin-polarised, light settings): 55 s on 4 vCPUs (AMD EPYC).", "Together these used 41 vCPU-hours."]}}